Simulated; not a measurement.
{"what": "The least recoil energy that knocks AlF off a surface, as in sputtering and in the ion step of plasma atomic layer etching", "surface": "fluorinated α-Al₂O₃(1-102), with 8.2 terminal F and 8.2 bridging F per nm²", "kick": "It's given to the group AlF, led by its Al, along the outward normal. All its atoms get the same velocity, whereas a real collision usually hits one. Of a recoil of the Al alone, only 59% would be the motion of the group as a whole, so its threshold could be quite different.", "series": "Other records change the material, its ending, the modifier, its coverage, the kicked atoms or the angle.", "method": "Born–Oppenheimer molecular dynamics in plane-wave PAW DFT, with r²SCAN in VASP, a cutoff of 400 eV and no dipole correction. It has Γ alone, Gaussian smearing of 0.08 eV, whose free energy it follows, and the PAW files Al, F and O.", "search": "The kicked atoms are given one common velocity, and the rest start still, at 0 K. Velocity Verlet moves them on VASP's forces, with no thermostat and a time step that keeps each move under about 0.1 Å. As bonds stretch, the electrons are solved again from spin-polarised starts, and a lower state is taken. A trial near the threshold then goes back to about where that state became the lower. The energy that it still gains is added to the outward motion of the kicked atoms and their ligands. A trial ends once the leading atom has turned back, or has come clear, with whatever it carries, by 2.5 Å more than the covalent radii's sum and at least 4 Å, or by 0.8 Å less once it's over the whole slab and pulled by under 0.2 eV/Å. One that does neither in 1.6 ps or 700 steps, or that nears the slab's next image, counts as not leaving. One that is clear counts as leaving if it has energy to spare. That is its kinetic energy along the normal, less the binding that remains and the numerical drift of the total energy, of which a hot molecule, or one with atoms that weren't kicked, is charged only its rise's share. The binding comes from the slab and the fragment calculated apart, each neutral and as it stands. Kicks are tried until one that takes it off and one that doesn't lie within 6%. That assumes that a stronger kick never does less, which can fail where the atom runs into others or can take them with it. Where that seemed likely, a weaker kick was tried too.", "limits": "This is one site and one direction, and counts only the first flight. What leaves is taken to be neutral, and the electrons stay in their lowest state that was found. Their total spin is free to change, which a real flight may be too quick for, and would then cost more. There are no vibrations, which would spread the threshold, and no spin–orbit coupling, which would lower it for a heavy open-shell atom. It isn't the ion energy at which sputtering begins, since an ion passes on only part of its energy, and that has to be turned outwards.", "check_against_measurements": "Three thresholds in r²SCAN were checked against electron-beam damage. A threshold's largest part is the energy to free an atom, which was checked by 24 elements' cohesive energies, without zero-point or spin–orbit terms. In r²SCAN those are a mean of 0.36 eV (6%) off, and the differences between elements 0.51 eV (25%), of which 94% have the right sign. The three thresholds meet the marks that were set beforehand, and those differences miss theirs, of 20%. Neither check has a surface of this sort, so it's unchecked.", "slab": "Al₆₀F₄₀O₇₀, over 122 Å². The slab was cut from the bulk crystal, with 3 layers of five planes, of which the lowest is held. Some of the top layer's O were each exchanged for two F, at places that were sought with the learned potential PET-MAD and ranked in r²SCAN+rVV10. Its back has the same ending, which is held too. A search found a rearranged form of the unmodified surface that r²SCAN+rVV10 puts 1.62 eV a cell lower, which wasn't used. Its lattice is r²SCAN+rVV10's, from our DFT code. Its free atoms were relaxed in r²SCAN in VASP, to a largest force of 0.03 eV/Å.", "threshold_in_r²SCAN": {"eV": 15.2, "between_eV": [14.97, 15.79], "found": "where the spare energy vanishes, by interpolation", "the_Al_leaves_just_above_it_as": "AlF", "ratio_to_the_frozen_removal_energy": 1.37}, "doubts": ["Some of these results are doubtful; see the notes after them."], "the_kicked_atoms": {"about": "In r²SCAN, before the kick. Bonds are judged by distance, up to 1.25 times the covalent radii's sum, but none is counted between a compound's cations, and only one for an H on a non-metal. Bader's charges scatter by about 0.1 e between like atoms.", "kicked_mass_Da": 46.0, "depth_of_the_Al_under_the_highest_atom_Å": 1.57, "bonds_to_the_rest_Å": {"Al–O": [1.87, 1.91, 2.17], "Al–F": [1.86, 2.04]}, "bonds_within_the_group_Å": {"Al–F": [1.63]}, "Bader_charges_e": {"the_kicked_Al": 2.52, "the_whole_group": 1.71, "mean_of_the_atoms_that_hold_it": {"F": -0.9, "O": -1.66}}, "the_slab's_gap_on_these_k_points_eV": 6.21}, "frozen_removal_energy": {"about": "The energy to take the kicked atoms far away with every atom frozen, theirs and the slab's, as single points on the r²SCAN structure. The slab and the free atoms are each neutral, and each the lowest that a few starting spins led to. The other methods start from r²SCAN's electronic states, and only rVV10 has long-range dispersion. Nothing relaxes, so it's more than a desorption energy.", "eV": {"r²SCAN": 11.06, "r²SCAN+rVV10": 11.31, "PBEsol": 10.37, "RPBE": 9.05, "HSE06": 11.24}, "the_methods": "agree that it costs energy", "spread_eV": 2.26, "spread_%_of_r²SCAN's": 20.4, "moments_in_r²SCAN_μB": {"free AlF": 0, "the slab that is left": 1.97}}, "trials_in_r²SCAN": [{"kick_eV": 14.97, "outcome": "AlF comes clear, but would fall back", "after_fs": 119, "steps_calculated": 70, "highest_rise_of_the_group's_centre_Å": 5.35, "kinetic_energy_along_the_normal_eV": 1.88, "binding_that_remains_eV": 2.36, "spare_eV": -0.47, "gained_by_changes_of_spin_state_eV": 0.02, "drift_of_the_total_energy_%_of_the_kick": -0.1}, {"kick_eV": 15.79, "outcome": "AlF leaves", "after_fs": 100, "steps_calculated": 68, "highest_rise_of_the_group's_centre_Å": 5.25, "kinetic_energy_along_the_normal_eV": 3.48, "binding_that_remains_eV": 2.27, "spare_eV": 1.24, "gained_by_changes_of_spin_state_eV": 0.01, "drift_of_the_total_energy_%_of_the_kick": -0.2}], "the_slowest_flight_that_left": {"about": "In r²SCAN, after the kick of 15.79 eV. The rise, the kinetic energy and the pull are along the normal, for the centre of mass of the kicked atoms with any ligands that hung on them, less any that have broken away. Their moment is that within the PAW spheres, which hold only part of it.", "columns": ["fs", "rise_Å", "kinetic_energy_eV", "the_cell's_potential_energy_eV", "pull_back_eV_per_Å", "moment_μB"], "rows": [[6.67, 0.54, 14.72, 1.04, 3.4, 0.0], [13.58, 1.06, 12.59, 2.78, 4.48, 0.0], [21.04, 1.58, 10.29, 4.56, 4.34, 0.0], [28.03, 2.01, 8.5, 6.18, 3.81, 0.0], [37.32, 2.54, 6.64, 7.69, 3.43, 0.0], [47.78, 3.06, 5.35, 8.85, 1.84, 0.26], [58.6, 3.55, 4.68, 9.68, 1.04, 0.38], [70.55, 4.07, 4.23, 9.79, 0.8, 0.39], [83.02, 4.58, 3.86, 9.88, 0.67, 0.38], [95.68, 5.08, 3.55, 10.17, 0.55, 0.39]], "hardest_pull_eV_per_Å": 4.56, "at_a_rise_of_Å": 1.32, "as_AlF_comes_clear": {"angle_from_the_normal_deg": 7, "kinetic_energy_of_its_sideways_motion_eV": 0.06, "kinetic_energy_of_its_rotation_and_vibration_eV": 0.03, "kinetic_energy_of_the_slab_eV": 1.78, "largest_move_of_an_atom_of_the_slab_Å": 0.74}}, "tests_of_the_method": {"The frozen removal energy in r²SCAN on a shifted 2×2 mesh": {"eV": 11.07, "difference_eV": 0.0, "difference_%": 0.0}}, "structure": {"about": "In Å, with atoms counted from 0.", "cell": [[10.798, 0.0, 0.0], [0.674, 11.272, 0.0], [0.0, 0.0, 25.8]], "symbols": ["F", "F", "F", "F", "F", "F", "F", "F", "F", "F", "F", "F", "F", "F", "F", "F", "F", "F", "F", "F", "Al", "Al", "Al", "Al", "Al", "Al", "Al", "Al", "Al", "Al", "O", "O", "O", "O", "O", "O", "O", "O", "O", "O", "Al", "Al", "Al", "Al", "Al", "Al", "Al", "Al", "Al", "Al", "O", "O", "O", "O", "O", "O", "O", "O", "O", "O", "O", "O", "O", "O", "O", "O", "O", "O", "O", "O", "Al", "Al", "Al", "Al", "Al", "Al", "Al", "Al", "Al", "Al", "O", "O", "O", "O", "O", "O", "O", "O", "O", "O", "Al", "Al", "Al", "Al", "Al", "Al", "Al", "Al", "Al", "Al", "O", "O", "O", "O", "O", "O", "O", "O", "O", "O", "O", "O", "O", "O", "O", "O", "O", "O", "O", "O", "Al", "Al", "Al", "Al", "Al", "Al", "Al", "Al", "Al", "Al", "O", "O", "O", "O", "O", "O", "O", "O", "O", "O", "Al", "Al", "Al", "Al", "Al", "Al", "Al", "Al", "Al", "Al", "F", "F", "F", "F", "F", "F", "F", "F", "F", "F", "F", "F", "F", "F", "F", "F", "F", "F", "F", "F"], "positions": [[8.85, 0.266, 2.0], [7.095, 7.029, 2.0], [2.911, 9.284, 2.001], [9.453, 8.667, 2.001], [7.024, 4.159, 2.001], [0.482, 4.775, 2.001], [5.269, 10.922, 2.001], [0.411, 1.904, 2.001], [4.666, 2.52, 2.001], [2.84, 6.413, 2.001], [0.738, 9.731, 3.452], [8.594, 2.59, 3.452], [9.107, 5.222, 3.452], [11.023, 7.099, 3.452], [6.838, 9.353, 3.452], [4.922, 7.477, 3.452], [6.678, 0.714, 3.452], [1.98, 0.335, 3.452], [2.493, 2.968, 3.452], [4.409, 4.844, 3.452], [8.525, 0.551, 3.565], [6.77, 7.314, 3.565], [2.585, 9.569, 3.565], [9.871, 8.552, 3.565], [7.442, 4.043, 3.566], [10.954, 5.06, 3.566], [5.686, 10.806, 3.566], [4.34, 2.805, 3.566], [0.829, 1.789, 3.566], [3.258, 6.297, 3.566], [10.214, 0.896, 4.395], [8.458, 7.659, 4.395], [9.231, 10.152, 4.395], [4.273, 9.914, 4.395], [1.844, 5.405, 4.395], [6.802, 5.643, 4.395], [2.617, 7.898, 4.395], [6.029, 3.15, 4.395], [4.372, 1.134, 4.395], [10.986, 3.389, 4.395], [9.479, 2.585, 5.176], [11.045, 10.468, 5.176], [7.724, 9.348, 5.176], [5.294, 4.839, 5.176], [8.616, 5.959, 5.176], [6.187, 1.45, 5.176], [4.431, 8.213, 5.176], [1.11, 7.094, 5.176], [2.002, 3.704, 5.176], [2.865, 0.33, 5.176], [1.796, 1.802, 5.488], [10.84, 8.565, 5.488], [4.226, 6.311, 5.488], [10.433, 5.876, 5.489], [6.655, 10.82, 5.489], [8.41, 4.057, 5.489], [3.819, 3.622, 5.489], [6.248, 8.13, 5.489], [8.004, 1.367, 5.489], [2.063, 10.385, 5.489], [1.723, 6.666, 6.85], [10.092, 2.158, 6.85], [10.35, 10.745, 6.85], [8.337, 8.922, 6.85], [5.908, 4.413, 6.85], [4.152, 11.176, 6.851], [3.736, 8.49, 6.85], [5.493, 1.727, 6.85], [1.308, 3.98, 6.85], [7.922, 6.235, 6.85], [2.651, 9.948, 7.192], [11.021, 5.439, 7.192], [1.108, 2.052, 7.192], [7.722, 4.308, 7.192], [4.407, 3.185, 7.192], [8.592, 0.932, 7.191], [5.967, 11.071, 7.192], [10.152, 8.817, 7.192], [6.837, 7.694, 7.192], [3.538, 6.562, 7.192], [9.529, 4.603, 7.912], [1.159, 9.112, 7.911], [7.1, 0.094, 7.911], [2.915, 2.347, 7.911], [5.344, 6.857, 7.911], [1.231, 0.346, 7.911], [7.845, 2.602, 7.912], [6.089, 9.364, 7.911], [3.66, 4.856, 7.911], [10.274, 7.111, 7.912], [11.211, 10.783, 8.633], [1.28, 7.406, 8.633], [6.354, 1.764, 8.633], [8.783, 6.273, 8.632], [9.649, 2.897, 8.633], [5.465, 5.152, 8.632], [2.169, 4.017, 8.632], [7.894, 9.661, 8.632], [3.036, 0.642, 8.633], [4.598, 8.527, 8.633], [1.083, 5.477, 8.975], [7.696, 7.731, 8.975], [5.267, 3.222, 8.975], [7.28, 5.046, 8.976], [9.709, 9.555, 8.975], [3.511, 9.985, 8.975], [9.451, 0.969, 8.975], [0.666, 2.791, 8.975], [3.096, 7.3, 8.975], [4.851, 0.536, 8.976], [5.186, 8.093, 10.335], [6.941, 1.33, 10.336], [1.002, 10.348, 10.334], [9.372, 5.839, 10.336], [7.208, 9.913, 10.335], [4.778, 5.403, 10.335], [2.756, 3.584, 10.335], [2.349, 0.895, 10.336], [8.963, 3.149, 10.336], [0.594, 7.658, 10.337], [0.39, 5.754, 10.651], [1.28, 2.365, 10.651], [10.324, 9.131, 10.652], [7.895, 4.62, 10.652], [4.572, 3.502, 10.651], [7.002, 8.009, 10.651], [8.757, 1.246, 10.653], [5.465, 0.111, 10.653], [2.818, 10.264, 10.651], [3.709, 6.875, 10.652], [2.201, 6.069, 11.439], [8.816, 8.324, 11.439], [7.161, 6.307, 11.439], [10.571, 1.559, 11.437], [0.545, 4.052, 11.438], [6.385, 3.816, 11.438], [9.588, 10.816, 11.438], [4.631, 10.577, 11.438], [4.73, 1.799, 11.441], [2.975, 8.561, 11.438], [9.933, 3.156, 12.273], [8.177, 9.921, 12.271], [1.562, 7.667, 12.271], [8.847, 6.653, 12.27], [2.228, 4.397, 12.274], [5.748, 5.413, 12.271], [11.274, 11.161, 12.273], [3.317, 0.902, 12.272], [6.415, 2.145, 12.273], [4.66, 8.905, 12.271], [8.791, 4.62, 12.374], [11.221, 9.135, 12.374], [6.51, 8.753, 12.369], [8.265, 1.991, 12.373], [10.696, 6.504, 12.372], [6.359, 0.111, 12.374], [4.606, 6.876, 12.373], [2.174, 2.365, 12.375], [4.077, 4.248, 12.373], [2.327, 11.007, 12.373], [10.356, 3.026, 13.84], [8.524, 6.926, 13.844], [1.975, 7.56, 13.843], [8.588, 9.803, 13.843], [1.893, 4.684, 13.842], [3.726, 0.78, 13.844], [6.153, 5.295, 13.845], [10.276, 0.183, 13.842], [6.105, 2.434, 13.846], [4.346, 9.183, 13.845]], "held_atoms": [0, 1, 2, 3, 4, 5, 6, 7, 8, 9, 10, 11, 12, 13, 14, 15, 16, 17, 18, 19, 20, 21, 22, 23, 24, 25, 26, 27, 28, 29, 30, 31, 32, 33, 34, 35, 36, 37, 38, 39, 40, 41, 42, 43, 44, 45, 46, 47, 48, 49, 50, 51, 52, 53, 54, 55, 56, 57, 58, 59], "kicked_atoms": [140, 160], "direction_of_the_kick": [0, 0, 1], "moves_of_over_0.2_Å_by_the_end_of_the_trial_at_15.79_eV": {"O 133": [0.06, -0.2, -0.17], "Al 140": [-0.05, 0.02, 5.23], "Al 143": [0.1, -0.21, 0.22], "Al 146": [-0.06, 0.13, 0.21], "F 150": [0.38, 0.36, 0.52], "F 153": [-0.12, -0.21, 0.07], "F 160": [-0.73, 0.26, 5.29], "F 161": [0.06, 0.1, 0.18], "F 164": [-0.27, -0.36, 0.12], "F 167": [0.1, 0.57, 0.13]}}, "notes_on_the_results": {"doubts": ["At 14.97 eV much binding remained where the trajectory stopped, 2.36 eV (16% of the kick). That usually means that the fragment still shares charge with the slab, which r²SCAN exaggerates. Any further loss to the slab is neglected."]}, "run_times": ["r²SCAN relaxation in VASP (170 atoms): 444 s on 32 vCPUs (Intel Xeon).", "single point in VASP (r²SCAN), 6 runs (168 to 170 atoms): 101 to 3,904 s each on 32 vCPUs (AMD EPYC).", "single points of a free atom or molecule in VASP, in several spin states (r²SCAN), 3 runs (2 atoms): 36 to 42 s each on 16 vCPUs (AMD EPYC, Intel Xeon).", "a leg of a r²SCAN trajectory in VASP, 8 runs (170 atoms): 1,001 to 7,181 s each on 32 vCPUs (AMD EPYC, Intel Xeon).", "single points in VASP (r²SCAN, r²SCAN+rVV10, PBEsol, RPBE), 2 runs (168 to 170 atoms): 149 to 1,591 s each on 32 vCPUs (AMD EPYC, Intel Xeon).", "single points of a free atom or molecule in VASP, in several spin states (r²SCAN, r²SCAN+rVV10, PBEsol, RPBE) (2 atoms): 86 s on 16 vCPUs (AMD EPYC).", "r²SCAN single point in VASP, with Bader's charges by critic2 (170 atoms): 130 s on 32 vCPUs (AMD EPYC).", "single points in VASP (r²SCAN, HSE06), 2 runs (168 to 170 atoms): 964 to 2,755 s each on 32 vCPUs (AMD EPYC).", "single points of a free atom or molecule in VASP, in several spin states (r²SCAN, HSE06) (2 atoms): 67 s on 16 vCPUs (AMD EPYC)."]}